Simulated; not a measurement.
{"formula": "Sc2(SeO3)(SeO4)(TeO3)", "space_group": "P2_1/c", "property": "phonon spectrum", "method": {"name": "harmonic phonons by finite displacements in r²SCAN", "program": "The DFT code for the forces and phonopy 4.13 for the interpolation, with our own scripts for the force constants and sums", "known_error": "In our tests of r²SCAN on insulators without moments, the highest optical frequency at Γ, without any longitudinal shift, was typically 1.3% from the measured one (91 crystals) and the entropy at 298 K 1.2% (62), with nine in ten within about 6 and 4%, but one soft polar mode was 30% too low."}, "notes": ["The force constants are from frozen waves at 8 distinct wavevectors, on a superlattice that is at least 13 Å across.", "The LO–TO splitting is from Born charges and ε∞ found by perturbation theory with r²SCAN.", "The optical frequencies at Γ are without the shift of the longitudinal modes.", "The sums over the modes are given whether or not the crystal survives to each temperature, and leave out anharmonicity and thermal expansion.", "An instability between the calculated wavevectors could be missed, as could a weak one to a uniform strain.", "The Debye temperature is that of a Debye spectrum with the same mean frequency, and can lie far from the usual one, which rests on the sound waves.", "The dispersion's lines are in the reciprocal axes of the conventional cell, and run from Γ up to the wave that doubles the primitive cell. A point with * is interpolated, which is least sure for the lowest branches, and can make a real mode imaginary. At ζ = 0 the longitudinal modes have their shift for that direction. Only the lowest and the highest modes are listed, and … stands for the rest.", "Wavevectors q are in the reciprocal axes of the conventional cell.", "The values leave out spin–orbit coupling.", "The remaining notes are on the crystal's structure and ground state.", "The gap in r²SCAN is typically 20 to 30% too narrow, by our tests."], "values": {"has_imaginary_modes": false, "highest_frequency_cm-1": 938, "optical_frequencies_at_gamma_cm-1": [45, 46, 46, 56, 59, 62, 65, 67, 69, 73, 74, 80, 81, 84, 92, 92, 94, 94, 98, 100, 101, 108, 110, 111, 111, 118, 121, 122, 129, 132, 134, 134, 139, 140, 145, 147, 153, 153, 155, 157, 160, 164, 169, 170, 174, 175, 176, 178, 180, 186, 190, 191, 197, 199, 200, 204, 208, 224, 225, 226, 231, 233, 237, 239, 241, 249, 249, 252, 252, 256, 257, 258, 260, 269, 273, 273, 274, 274, 282, 286, 289, 290, 293, 298, 310, 312, 315, 315, 316, 321, 324, 325, 331, 331, 333, 335, 337, 338, 338, 341, 343, 344, 348, 354, 357, 363, 367, 376, 376, 377, 384, 388, 394, 400, 403, 404, 414, 428, 431, 441, 442, 460, 460, 461, 461, 465, 465, 476, 478, 479, 480, 483, 485, 500, 509, 517, 519, 638, 641, 642, 645, 691, 693, 697, 699, 724, 725, 751, 753, 777, 779, 810, 814, 834, 835, 836, 842, 850, 852, 855, 858, 858, 859, 865, 868, 869, 872, 876, 878, 888, 892, 897, 900, 903, 924, 925, 926], "highest_longitudinal_frequency_at_gamma_cm-1": 938, "frequencies_at_zone_boundary_cm-1": {"q = (0, 0, 1/2)": [28, 28, 31, 31, 46, 46, 56, 56, 65, 65, 71, 71, 77, 77, 81, 81, 82, 82, 91, 91, 96, 96, 100, 100, 111, 111, 114, 114, 120, 120, 125, 125, 131, 131, 139, 139, 142, 142, 150, 150, 155, 155, 161, 161, 161, 161, 164, 164, 177, 177, 184, 184, 186, 186, 192, 192, 204, 204, 208, 208, 221, 221, 229, 229, 237, 237, 240, 240, 244, 244, 250, 250, 257, 257, 266, 266, 270, 270, 275, 275, 283, 283, 288, 288, 298, 298, 301, 301, 312, 312, 316, 316, 325, 325, 329, 329, 333, 333, 335, 335, 338, 338, 343, 343, 350, 350, 364, 364, 370, 370, 380, 380, 383, 383, 390, 390, 403, 403, 410, 410, 430, 430, 444, 444, 460, 460, 461, 461, 472, 472, 476, 476, 478, 478, 485, 485, 511, 511, 518, 518, 640, 640, 644, 644, 693, 693, 698, 698, 725, 725, 752, 752, 779, 779, 816, 816, 833, 833, 848, 848, 853, 853, 858, 858, 862, 862, 868, 868, 875, 875, 877, 877, 891, 891, 901, 901, 920, 920, 930, 930], "q = (0, 1/2, 0)": [33, 33, 38, 38, 49, 49, 54, 54, 65, 65, 70, 70, 73, 73, 79, 79, 85, 85, 94, 94, 100, 100, 103, 103, 108, 108, 112, 112, 118, 118, 124, 124, 127, 127, 136, 136, 140, 140, 145, 145, 152, 152, 158, 158, 168, 168, 175, 175, 178, 178, 184, 184, 191, 191, 193, 193, 195, 195, 201, 201, 221, 221, 229, 229, 236, 236, 240, 240, 252, 252, 256, 256, 260, 260, 265, 265, 266, 266, 273, 273, 286, 286, 295, 295, 296, 296, 299, 299, 311, 311, 319, 319, 326, 326, 328, 328, 330, 330, 337, 337, 340, 340, 344, 344, 349, 349, 354, 354, 363, 363, 376, 376, 385, 385, 391, 391, 402, 402, 410, 410, 438, 438, 442, 442, 459, 459, 463, 463, 468, 468, 477, 477, 480, 480, 484, 484, 511, 511, 526, 526, 641, 641, 650, 650, 694, 694, 704, 704, 725, 725, 750, 750, 797, 797, 815, 815, 835, 835, 841, 841, 850, 850, 856, 856, 859, 859, 867, 867, 874, 874, 883, 883, 896, 896, 899, 899, 913, 913, 935, 935], "q = (1/2, 0, 0)": [42, 50, 56, 62, 62, 63, 67, 70, 78, 79, 81, 85, 86, 87, 88, 92, 95, 96, 100, 101, 102, 105, 108, 111, 111, 114, 116, 116, 120, 120, 128, 130, 133, 135, 135, 139, 145, 146, 148, 150, 150, 153, 156, 159, 160, 166, 169, 172, 175, 180, 182, 182, 185, 191, 193, 195, 199, 202, 204, 206, 206, 206, 212, 212, 227, 232, 238, 240, 245, 246, 250, 252, 254, 262, 266, 266, 271, 273, 277, 279, 286, 286, 287, 292, 295, 295, 296, 301, 306, 309, 309, 310, 320, 322, 322, 323, 337, 337, 340, 344, 346, 348, 350, 351, 355, 362, 365, 365, 366, 371, 373, 378, 381, 383, 384, 386, 392, 397, 402, 404, 432, 434, 434, 437, 464, 464, 466, 469, 472, 473, 474, 475, 479, 487, 494, 497, 517, 521, 522, 522, 648, 649, 678, 683, 702, 702, 727, 727, 736, 741, 743, 754, 787, 788, 803, 823, 828, 831, 834, 837, 840, 841, 853, 854, 856, 864, 866, 868, 873, 875, 881, 884, 889, 906, 907, 911, 915, 917, 919, 921], "q = (0, 1/2, 1/2)": [43, 43, 44, 44, 47, 47, 50, 50, 68, 68, 70, 70, 76, 76, 78, 78, 87, 87, 95, 95, 99, 99, 104, 104, 107, 107, 109, 109, 118, 118, 121, 121, 126, 126, 139, 139, 140, 140, 146, 146, 152, 152, 155, 155, 169, 169, 172, 172, 176, 176, 187, 187, 188, 188, 194, 194, 194, 194, 205, 205, 218, 218, 232, 232, 235, 235, 241, 241, 250, 250, 250, 250, 258, 258, 262, 262, 267, 267, 282, 282, 286, 286, 292, 292, 298, 298, 299, 299, 310, 310, 320, 320, 325, 325, 329, 329, 332, 332, 334, 334, 340, 340, 344, 344, 351, 351, 360, 360, 365, 365, 378, 378, 384, 384, 388, 388, 400, 400, 411, 411, 436, 436, 445, 445, 459, 459, 463, 463, 472, 472, 474, 474, 481, 481, 482, 482, 518, 518, 519, 519, 641, 641, 648, 648, 694, 694, 701, 701, 725, 725, 749, 749, 799, 799, 804, 804, 834, 834, 846, 846, 850, 850, 858, 858, 863, 863, 864, 864, 878, 878, 879, 879, 896, 896, 898, 898, 913, 913, 934, 934], "q = (1/2, 1/2, 0)": [51, 51, 59, 59, 63, 63, 71, 71, 74, 74, 81, 81, 91, 91, 93, 93, 96, 96, 100, 100, 101, 101, 109, 109, 115, 115, 119, 119, 125, 125, 126, 126, 128, 128, 134, 134, 145, 145, 148, 148, 152, 152, 159, 159, 165, 165, 170, 170, 176, 176, 182, 182, 184, 184, 192, 192, 200, 200, 204, 204, 210, 210, 218, 218, 228, 228, 230, 230, 249, 249, 252, 252, 255, 255, 267, 267, 273, 273, 280, 280, 284, 284, 286, 286, 295, 295, 305, 305, 309, 309, 310, 310, 318, 318, 324, 324, 336, 336, 344, 344, 348, 348, 351, 351, 357, 357, 363, 363, 368, 368, 377, 377, 384, 384, 391, 391, 394, 394, 403, 403, 433, 433, 437, 437, 464, 464, 467, 467, 473, 473, 476, 476, 479, 479, 493, 493, 519, 519, 524, 524, 648, 648, 679, 679, 705, 705, 721, 721, 747, 747, 750, 750, 779, 779, 812, 812, 830, 830, 836, 836, 841, 841, 854, 854, 859, 859, 867, 867, 880, 880, 883, 883, 893, 893, 906, 906, 917, 917, 923, 923], "q = (1/2, 1/2, 1/2)": [51, 51, 62, 62, 69, 69, 76, 76, 80, 80, 85, 85, 85, 85, 88, 88, 91, 91, 97, 97, 108, 108, 108, 108, 115, 115, 116, 116, 121, 121, 126, 126, 132, 132, 134, 134, 143, 143, 147, 147, 151, 151, 159, 159, 165, 165, 171, 171, 176, 176, 184, 184, 185, 185, 191, 191, 201, 201, 203, 203, 210, 210, 213, 213, 227, 227, 232, 232, 246, 246, 253, 253, 260, 260, 265, 265, 275, 275, 277, 277, 286, 286, 291, 291, 291, 291, 306, 306, 309, 309, 312, 312, 315, 315, 324, 324, 336, 336, 343, 343, 348, 348, 348, 348, 360, 360, 365, 365, 369, 369, 377, 377, 384, 384, 387, 387, 398, 398, 399, 399, 433, 433, 436, 436, 464, 464, 468, 468, 472, 472, 474, 474, 485, 485, 488, 488, 519, 519, 524, 524, 648, 648, 678, 678, 705, 705, 721, 721, 748, 748, 751, 751, 779, 779, 804, 804, 833, 833, 836, 836, 850, 850, 852, 852, 860, 860, 862, 862, 882, 882, 882, 882, 898, 898, 903, 903, 920, 920, 921, 921], "q = (1/2, 0, 1/2)": [53, 53, 58, 58, 64, 64, 71, 71, 78, 78, 86, 86, 88, 88, 90, 90, 96, 96, 99, 99, 105, 105, 107, 107, 110, 110, 114, 114, 122, 122, 128, 128, 133, 133, 134, 134, 146, 146, 149, 149, 156, 156, 160, 160, 164, 164, 167, 167, 173, 173, 182, 182, 187, 187, 193, 193, 200, 200, 205, 205, 210, 210, 212, 212, 231, 231, 238, 238, 242, 242, 251, 251, 260, 260, 270, 270, 273, 273, 280, 280, 284, 284, 287, 287, 295, 295, 303, 303, 305, 305, 311, 311, 320, 320, 324, 324, 335, 335, 341, 341, 346, 346, 350, 350, 362, 362, 364, 364, 370, 370, 376, 376, 379, 379, 388, 388, 397, 397, 398, 398, 433, 433, 435, 435, 464, 464, 467, 467, 473, 473, 476, 476, 486, 486, 493, 493, 519, 519, 522, 522, 648, 648, 680, 680, 702, 702, 727, 727, 741, 741, 747, 747, 792, 792, 797, 797, 834, 834, 837, 837, 851, 851, 853, 853, 856, 856, 865, 865, 875, 875, 884, 884, 894, 894, 912, 912, 916, 916, 919, 919]}, "dispersion_cm-1": {"(ζ, 0, 0)": {"ζ = 0": [0, 0, 0, 45, 46, 46, 56, 59, 62, 65, 67, 69, 73, 74, 80, 82, 84, "…", 903, 921, 924, 925, 930], "ζ = 1/4*": [23, 30, 50, 53, 56, 59, 60, 66, 71, 76, 77, 81, 83, 86, 89, "…", 907, 917, 920, 922, 928], "ζ = 1/2": [42, 51, 56, 62, 62, 63, 67, 70, 78, 79, 81, 85, 86, 87, 88, "…", 911, 915, 917, 919, 921]}, "(0, ζ, 0)": {"ζ = 0": [0, 0, 0, 45, 46, 46, 56, 59, 62, 65, 68, 69, 73, 74, 80, 81, 84, "…", 903, 906, 925, 926, 938], "ζ = 1/4*": [18, 18, 38, 43, 45, 49, 55, 58, 58, 60, 63, 70, 74, 77, 80, "…", 901, 908, 919, 931, 937], "ζ = 1/2": [33, 33, 38, 38, 49, 49, 54, 54, 65, 65, 70, 70, 73, 73, 79, 79, 85, 85, 94, 94, 100, 100, 103, 103, 108, 108, 112, 112, 118, 118, "…", 883, 883, 896, 896, 899, 899, 913, 913, 935, 935]}, "(0, 0, ζ)": {"ζ = 0": [0, 0, 0, 45, 46, 47, 56, 59, 62, 65, 67, 69, 73, 74, 80, 81, 84, "…", 903, 919, 924, 925, 933], "ζ = 1/4*": [14, 17, 26, 40, 42, 51, 55, 60, 62, 63, 71, 73, 73, 77, 80, "…", 902, 919, 921, 927, 932], "ζ = 1/2": [28, 28, 31, 31, 46, 46, 56, 56, 65, 65, 71, 71, 77, 77, 81, 81, 82, 82, 91, 91, 96, 96, 99, 99, 111, 111, 114, 114, 120, 120, "…", 877, 877, 891, 891, 901, 901, 920, 920, 930, 930]}}, "density_of_states": {"bin_width_cm-1": 50, "percent_of_modes": [2, 10, 10, 10, 7, 9, 9, 8, 4, 7, 2, 0, 1, 2, 3, 2, 4, 7, 3]}, "mean_frequency_cm-1": 379, "mean_frequency_by_element_cm-1": {"Sc": 271, "Te": 191, "Se": 299, "O": 436}, "debye_temperature_of_the_mean_frequency_K": 727, "widest_gap_cm-1": 105, "branch_groups": [{"branches": 120, "range_cm-1": [0, 414], "kinetic_energy_percent": {"O": 57, "Sc": 19, "Se": 15}}, {"branches": 4, "range_cm-1": [428, 450], "kinetic_energy_percent": {"O": 78, "Se": 16}}, {"branches": 16, "range_cm-1": [458, 533], "kinetic_energy_percent": {"O": 80, "Se": 12}}, {"branches": 4, "range_cm-1": [638, 684], "kinetic_energy_percent": {"O": 89}}, {"branches": 8, "range_cm-1": [691, 754], "kinetic_energy_percent": {"O": 87}}, {"branches": 28, "range_cm-1": [777, 938], "kinetic_energy_percent": {"O": 88, "Se": 11}}], "zero_point_energy_meV_per_atom": 70.5, "vibrational_free_energy_meV_per_atom": {"50 K": 70, "100 K": 68, "200 K": 58, "298 K": 40, "600 K": -50, "1000 K": -224}, "vibrational_entropy_J_per_K_mol_atoms": {"50 K": 1.9, "100 K": 6.0, "200 K": 14.1, "298 K": 20.8, "600 K": 35.4, "1000 K": 47.4}, "isochoric_heat_capacity_J_per_K_mol_atoms": {"50 K": 3.6, "100 K": 8.6, "200 K": 15.0, "298 K": 18.5, "600 K": 22.7, "1000 K": 24.1}, "isochoric_specific_heat_at_298_K_J_per_g_K": 0.519, "mean_on_site_force_constant_N_per_m": {"Sc": 232, "Te": 516, "Se": 749, "O": 249}, "rms_displacement_along_one_axis_at_298_K_Å": {"Sc": 0.09, "Te": 0.086, "Se": 0.091, "O": 0.122}, "rms_displacement_along_one_axis_at_0_K_Å": {"Sc": 0.044, "Te": 0.035, "Se": 0.039, "O": 0.065}, "rms_displacement_by_axis_at_298_K_Å": {"Sc": {"a": 0.079, "b": 0.087, "c": 0.1}, "Te": {"a": 0.083, "b": 0.084, "c": 0.091}, "Se": {"a": 0.085, "b": 0.092, "c": 0.095}, "O": {"a": 0.11, "b": 0.121, "c": 0.131}}}, "structure": {"cell": {"a": 6.549, "b": 11.065, "c": 12.488, "beta": 100.95}, "sites": [["Sc", "4e", 0.1944, 0.1541, 0.4091], ["Sc", "4e", 0.2506, 0.6979, 0.5308], ["Te", "4e", 0.3265, 0.5225, 0.1712], ["Se", "4e", 0.1256, 0.652, 0.7811], ["Se", "4e", 0.2974, 0.1086, 0.0429], ["O", "4e", 0.0765, 0.1927, 0.0044], ["O", "4e", 0.0665, 0.5246, 0.8356], ["O", "4e", 0.0922, 0.2213, 0.7687], ["O", "4e", 0.1474, 0.6457, 0.0986], ["O", "4e", 0.2432, 0.5206, 0.4725], ["O", "4e", 0.2691, 0.7372, 0.8737], ["O", "4e", 0.2682, 0.6198, 0.689], ["O", "4e", 0.3071, 0.0793, 0.5527], ["O", "4e", 0.4247, 0.189, 0.9573], ["O", "4e", 0.4367, 0.1101, 0.3401]], "relaxed_in": "r²SCAN", "starting_structure": "a measured one from the Crystallography Open Database"}, "ground_state": {"method": "r²SCAN", "program": "dft", "energy_above_hull_meV_per_atom": 21, "magnetic_order": "none"}, "notes_on_the_results": {"notes": ["The zone's boundary is listed only where a wave doubles the cell. The softest mode there has 31% of its kinetic energy on Se, 30% on O, 22% on Te and 17% on Sc, and moves the atoms mostly along a."]}, "run_times": {"this_property": ["r²SCAN single point, 409 runs: from 18 s (60 atoms, 16 k-points) to 2.9 min (120 atoms, 8 k-points) on 16 vCPUs, summing to 8.0 h.", "r²SCAN DFPT permittivity and Born charges with their ground state (60 atoms, 12 k-points, further k-points of its own for the field's response): 68 s on 16 vCPUs (Intel Xeon).", "phonopy, phonon spectrum and thermal properties from given force constants (60 atoms): 50 s on 4 vCPUs (Intel Xeon).", "phonopy, phonon density of states from given force constants (60 atoms): 5 s on 4 vCPUs (Intel Xeon).", "phonopy, phonon dispersion from given force constants (60 atoms): 4 s on 4 vCPUs (Intel Xeon).", "Together these used 128 vCPU-hours."]}}